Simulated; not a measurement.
{"formula": "Li4La3Ge4", "space_group": "Immm", "property": "electric field gradients and quadrupole couplings", "method": {"name": "r²SCAN", "program": "dft", "known_error": "In our tests on 74 crystals, 83 quadrupole couplings of various elements lay typically 10% from the measured ones, and within 25% four times in five, though small ones can be far off."}, "notes": ["The gradients are for atoms at rest. Vzz is the tensor's principal value of largest size. A coupling is the size of eQVzz/h, for the isotope's tabulated quadrupole moment Q (Stone, IAEA, INDC(NDS)-0833, 2021). A site's number counts its element's sites in the structure's order."], "caution": "Some of these results are doubtful; see the notes after them.", "structure": {"cell": {"a": 4.52, "b": 6.971, "c": 15.028}, "sites": [["Li", "8l", 0, 0.3101, 0.3291], ["La", "2a", 0, 0, 0], ["La", "4j", 0.5, 0, 0.3668], ["Ge", "4h", 0, 0.1802, 0.5], ["Ge", "4i", 0, 0, 0.2129]], "relaxed_in": "r²SCAN", "starting_structure": "a measured one from the Crystallography Open Database"}, "values": {"sites": {"Li": {"Vzz_1e21_V_per_m2": 0.04, "asymmetry": 0.68, "isotope": "7Li", "quadrupole_coupling_size_MHz": 0.041, "highest_NQR_line_MHz": 0.022}, "La1": {"Vzz_1e21_V_per_m2": 8.55, "asymmetry": 0.04, "Vzz_axis": "along a", "isotope": "139La", "quadrupole_coupling_size_MHz": 42.6, "highest_NQR_line_MHz": 9.12}, "La2": {"Vzz_1e21_V_per_m2": 9.01, "asymmetry": 0.06, "Vzz_axis": "along b", "isotope": "139La", "quadrupole_coupling_size_MHz": 44.9, "highest_NQR_line_MHz": 9.61}, "Ge1": {"Vzz_1e21_V_per_m2": 8.04, "asymmetry": 0.33, "isotope": "73Ge", "quadrupole_coupling_size_MHz": 38.1, "highest_NQR_line_MHz": 6.29}, "Ge2": {"Vzz_1e21_V_per_m2": 8.23, "asymmetry": 0.16, "isotope": "73Ge", "quadrupole_coupling_size_MHz": 39.0, "highest_NQR_line_MHz": 6.48}}}, "ground_state": {"method": "r²SCAN", "program": "dft", "energy_above_hull_meV_per_atom": 0, "magnetic_order": "none"}, "notes_on_the_results": {"notes": ["At Li, Ge1 and Ge2, a coarser mesh of k-points may change the gradient by up to a quarter, or by 0.04 × 10²¹ V/m² where it is small."]}, "run_times": {"this_property": ["r²SCAN single point with electric field gradients, 2 runs (11 atoms): 11 s (432 k-points) and 19 s (960 k-points) on 16 vCPUs (AMD EPYC)."]}}